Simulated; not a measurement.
{"formula": "SrYAgS3", "space_group": "Pnma", "property": "orbital make-up of the electronic states", "method": {"name": "r²SCAN, with Löwdin's projections of the states", "program": "our DFT code", "known_error": "In our tests on 61 crystals, our DFT code and VASP agreed within 0.05 eV on a centre and 1 point on a share nine times in ten, but another choice of orbitals often changes a share by 10 to 60% of itself, and typically moves a centre by 0.1 eV, or by 0.3 for an early metal's d and 0.7 for a metal's p."}, "notes": ["Our DFT code projects the states on free atoms' orbitals, made orthogonal by Löwdin's method, and our own script averages over energy, so counts and shares are approximate.", "A shell's centre is the mean energy of the middle 80% of its filled states, over all its element's atoms, and its marks are the means around their 10% and 90% points. Its count includes its share of the bonds, so a formally empty shell has one too.", "Energies are from the valence-band top, and states are counted down to −12 eV, or −17 for Y 4d and S 3p. A shell may have gaps between its marks, so its centre is a mean and needn't be a level. Weight in a distant band can pull a mark far out, and the centre too.", "The shares of the highest filled and the lowest empty state are means over any states that are degenerate with them. Those within 0.3 eV can differ, since a flatter band nearby can outweigh that state.", "The rest of the states lies in shells that aren't named, such as most elements' outer s, or in no orbital, as between the atoms. Most metals' empty p shells aren't projected on, so their neighbours' counts and shares take in part of that weight.", "The empty d shell of Sr is projected on for the shares, and not for the counts.", "The d shells of Sr and Y are wide enough to take in part of the neighbours' states, so their weight in the filled states can be too high.", "The remaining notes are on the crystal's structure and ground state.", "r²SCAN puts Cu's and Ag's filled d levels too high, so such a compound's gap is typically 0.6 to 1.1 eV too narrow, and can close."], "caution": "The crystal's structure or ground state is in some doubt; see the notes after the results.", "values": {"filled_shells": {"Ag 4d": {"electrons_per_atom": 9.7, "centre_eV": -3.87, "lower_mark_eV": -4.7, "upper_mark_eV": -1.3}, "Y 4d": {"electrons_per_atom": 1.8, "centre_eV": null, "lower_mark_eV": null, "upper_mark_eV": -1.1}, "S 3p": {"electrons_per_atom": 5.0, "centre_eV": -2.27, "lower_mark_eV": -4.4, "upper_mark_eV": -0.7}}, "shares_within_0.3_eV_of_the_valence_band_top_percent": {"S 3p": 76, "Ag 4d": 18, "Sr 4d": 2, "Y 4d": 2, "the rest": 2}, "shares_within_0.3_eV_of_the_conduction_band_bottom_percent": {"Y 4d": 58, "Sr 4d": 24, "S 3p": 7, "Ag 4d": 3, "the rest": 8}, "shares_of_the_highest_filled_state_percent": {"S 3p": 79, "Ag 4d": 18, "Sr 4d": 2, "the rest": 1}, "shares_of_the_lowest_empty_state_percent": {"Y 4d": 56, "Sr 4d": 26, "S 3p": 6, "Ag 4d": 4, "the rest": 9}}, "structure": {"cell": {"a": 10.356, "b": 4.039, "c": 13.284}, "sites": [["Ag", "4c", 0.2369, 0.25, 0.2242], ["Sr", "4c", 0.2687, 0.25, 0.5013], ["Y", "4c", 0.0141, 0.25, 0.7446], ["S", "4c", 0.0414, 0.25, 0.115], ["S", "4c", 0.2617, 0.25, 0.8383], ["S", "4c", 0.4267, 0.25, 0.1098]], "relaxed_in": "r²SCAN", "starting_structure": "a calculated one from the Open Quantum Materials Database"}, "ground_state": {"method": "r²SCAN", "program": "our DFT code", "energy_above_hull_meV_per_atom": 29, "magnetic_order": "none"}, "notes_on_the_results": {"notes": ["Part of Y 4d lies far down, among the s bands, which pull its lower mark down to −11.1 eV, and can pull its centre too, which comes out at −3.37 eV, so neither is given as a value.", "The remaining notes are on the crystal's structure and ground state.", "Another structure of this formula, one from OQMD in space group C2/m, lies 25 meV per atom below the crystal."]}, "run_times": {"this_property": ["Our DFT code, r²SCAN single point with density of states, 2 runs (24 atoms, 54 k-points, 420-point k-mesh for the density of states): 87 s to 2.4 min each on 16 vCPUs (Intel Xeon).", "Of these, the runs added for the analysis of the shells (methods run: r²SCAN) used 38 vCPU-minutes.", "Of these, the runs added for the analysis of the band edges (methods run: r²SCAN) used 23 vCPU-minutes.", "A calculation may also rest on runs that weren't added for it."]}}